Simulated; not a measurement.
{"formula": "Y5Mg4Hf", "space_group": "P4/mmm", "property": "orbital make-up of the electronic states", "method": {"name": "r²SCAN, with Löwdin's projections of the states", "program": "our DFT code", "known_error": "In our tests on 61 crystals, our DFT code and VASP agreed within 0.05 eV on a centre and 1 point on a share nine times in ten, but another choice of orbitals often changes a share by 10 to 60% of itself, and typically moves a centre by 0.1 eV, or by 0.3 for an early metal's d and 0.7 for a metal's p."}, "notes": ["Our DFT code projects the states on free atoms' orbitals, made orthogonal by Löwdin's method, and our own script averages over energy, so counts and shares are approximate.", "A shell's centre is the mean energy of the middle 80% of its filled states, over all its element's atoms, and its marks are the means around their 10% and 90% points. Its count includes its share of the bonds, so a formally empty shell has one too.", "Energies are from the Fermi level, and states are counted down to −17 eV. A shell may have gaps between its marks, so its centre is a mean and needn't be a level. Weight in a distant band can pull a mark far out, and the centre too.", "Densities of states are of both spins, and are converged to about 5%, except beside narrow peaks and in dips. Those at the Fermi level are averaged over about 0.1 eV, so beside a steep edge they take in its tail.", "The rest of the states lies in shells that aren't named, such as most elements' outer s, or in no orbital, as between the atoms. Most metals' empty p shells aren't projected on, so their neighbours' counts and shares take in part of that weight.", "The d shell of Y is wide enough to take in part of the neighbours' states, so its weight in the filled states and at the Fermi level can be too high.", "These states are calculated without spin–orbit coupling, which would split Hf 5d."], "caution": "The crystal's structure or ground state is in some doubt; see the notes after the results.", "structure": {"cell": {"a": 3.609, "c": 21.162}, "sites": [["Y", "1a", 0, 0, 0], ["Y", "2g", 0, 0, 0.1938], ["Y", "2g", 0, 0, 0.3987], ["Mg", "2h", 0.5, 0.5, 0.0971], ["Mg", "2h", 0.5, 0.5, 0.2939], ["Hf", "1d", 0.5, 0.5, 0.5]], "relaxed_in": "r²SCAN", "starting_structure": "a calculated one from the Alexandria database"}, "values": {"filled_shells": {"Y 4d": {"electrons_per_atom": 2.4, "centre_eV": -1.12, "lower_mark_eV": -2.8, "upper_mark_eV": -0.2}, "Hf 5d": {"electrons_per_atom": 2.9, "centre_eV": -0.97, "lower_mark_eV": -2.2, "upper_mark_eV": -0.2}}, "states_at_the_fermi_level_per_eV_per_atom": 0.83, "mean_states_per_eV_per_atom_in_ranges_from_the_fermi_level": {"−1.5 to 0 eV": 0.93, "−0.3 to 0 eV": 1.02, "0 to 0.3 eV": 1.01, "0 to 1.5 eV": 0.9}, "shares_at_the_fermi_level_percent": {"Y 4d": 63, "Hf 5d": 14, "the rest": 22}, "states_at_the_fermi_level_per_eV_per_atom_of_its_element": {"Y 4d": 1.05, "Hf 5d": 1.2}}, "ground_state": {"method": "r²SCAN", "program": "our DFT code", "energy_above_hull_meV_per_atom": 62, "magnetic_order": "ferromagnetic", "kind_of_order_is_decided_in_this_method": false}, "notes_on_the_results": {"notes": ["Within 1.5 eV of the Fermi level the density of states, per eV and atom and averaged over about 0.1 eV, is highest (1.32) at +1.45 eV. Within 1.5 eV of the Fermi level it is lowest (0.59) at −1.45 eV.", "The remaining notes are on the crystal's structure and ground state.", "The magnetic order is undecided, since the lowest states are too close to rank with confidence. DFT often gives a metal weak moments that the real one lacks, so this one's may not be real."]}, "run_times": {"this_property": ["Our DFT code, r²SCAN single point with density of states (10 atoms, 300 k-points, 1,296-point k-mesh for the density of states, spin-polarised): 57 s on 16 vCPUs (AMD EPYC)."]}}